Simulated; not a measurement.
{"formula": "IrSb3", "space_group": "Im-3", "property": "relaxed structure and ground state", "method": {"name": "r²SCAN0", "program": "dft", "in_general": "The crystal is relaxed with density functional theory in a plane-wave PAW code, using r²SCAN0, a hybrid of r²SCAN with a quarter of exact exchange, with spin. DFT starts from a learned potential's guess (PET-MAD or PET-OMat) where that lies near the starting structure, and from the starting structure too where the guess goes far. A few collinear magnetic orders are tried wherever a moment survives, and the relaxation keeps the starting symmetry unless such an order lowers it. All this is at 0 K, for perfectly ordered crystals, without zero-point energy, spin–orbit coupling, a Hubbard U or long-range dispersion forces. Here r²SCAN relaxes each crystal first and searches its magnetic orders. r²SCAN0 then relaxes it again on a coarser k-mesh, and its energy is corrected to the usual mesh by the change that r²SCAN shows between the two. In HSE06, where we tested it, that leaves an error of about 2 meV per atom in an insulator, and up to 20 in a metal. Where both functionals give a crystal no moments and a gap of over 0.15 eV, and r²SCAN shows that the coarser mesh displaces its structure, that is corrected in the same way."}, "values": {"volume_Å3_per_atom": 24.66, "density_g_per_cm3": 9.38, "formation_energy_eV_per_atom": -0.581, "band_gap_eV": 1.51, "least_direct_gap_eV": 1.51, "magnetic_order": "none"}, "structure": {"cell": {"a": 9.241}, "sites": [["Ir", "8c", 0.25, 0.25, 0.25], ["Sb", "24g", 0, 0.1529, 0.3403]], "relaxed_in": "r²SCAN0", "starting_structure": "a measured one from the Crystallography Open Database", "before_relaxation": {"space_group": "Im-3", "cell": {"a": 9.249}, "sites": [["Ir", "8c", 0.25, 0.25, 0.25], ["Sb", "24g", 0, 0.157, 0.343]]}}, "measured": ["Measured at an unlisted temperature: a = 9.249 Å (Kjekshus and Pedersen, Acta Crystallographica 14, 1065, 1961; COD 2310426). The relaxed volume is 0.3% smaller. In the measured cell, the relaxed fractional coordinates put every atom within 0.05 Å of its measured place."], "notes_on_the_results": {"notes": ["Relaxed IrSb₃: space group Im-3, 16 atoms in the primitive cell, 24.66 Å³ per atom, 9.38 g/cm³", "Neighbours: Ir has 6 Sb at 2.62 Å [octahedron, angles 85 to 95°]. Sb has 2 Ir at 2.62 Å and 2 Sb at 2.83 and 2.95 Å.", "Formation energy: −0.581 eV per atom, from fcc Ir (space group Fm-3m) and rhombohedral Sb (space group R-3m).", "Magnetism: no moments. No lower state with moments came from a search in r²SCAN, or from a start with high spins in r²SCAN0.", "r²SCAN had relaxed the crystal to 25.35 Å³ per atom.", "Band gap (r²SCAN0): 1.51 eV, direct, at Γ. On this structure r²SCAN's gap is 0.46 eV, and direct."]}, "run_times": {"this_calculation": ["r²SCAN single point, 7 runs (16 atoms): from 5 s (3×3×3 k-mesh, light settings) to 13 s (128 k-points) on 4 vCPUs (AMD EPYC), summing to 63 s.", "r²SCAN relaxation (16 atoms, 4×4×4 k-mesh, 5 steps): 4 s on 16 vCPUs (AMD EPYC).", "r²SCAN0 single point, 3 runs (16 atoms): from 20 s (32 k-points) to 81 s (3×3×3 k-mesh, spin-polarised) on 16 vCPUs, summing to 2.2 min.", "r²SCAN0 single point (16 atoms, 3×3×3 k-mesh, spin-polarised): 2.2 min on 16 vCPUs (Intel Xeon).", "r²SCAN0 relaxation (16 atoms, 3×3×3 k-mesh, 5 steps): 78 s on 16 vCPUs (AMD EPYC).", "r²SCAN single point with band energies, 2 runs (16 atoms, 4×4×4 k-mesh): 10 s (bands at 2 k-points) and 17 s (bands at 23 k-points) on 4 vCPUs.", "r²SCAN0 single point with band energies (16 atoms, 32 k-points, bands at 1 k-point): 72 s on 16 vCPUs (AMD EPYC).", "Together these used 1.9 vCPU-hours."]}}